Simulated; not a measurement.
{"formula": "CoMnO4", "space_group": "P-1", "property": "magnetocrystalline anisotropy and orbital moments", "method": {"name": "r²SCAN with spin–orbit coupling, by second variation with a local stand-in for r²SCAN's exchange–correlation kernel in the spins' response", "program": "dft", "known_error": "Our tests hardly cover such a crystal, and so don't give its error."}, "notes": ["These values belong to the calculated collinear order, which may well not be the real one, and another order would have others.", "In the calculated order, spins are opposed in all of the Co–Co pairs at 2.86 Å and in all of the Mn–Mn pairs at 2.86 Å. The real crystal's pattern can be another.", "Orbital moments are means over a site's atoms, within atomic spheres, in second variation, and positive where parallel to the atom's spin.", "The finest k-mesh has 640 points, with 123 empty bands and a smearing of 0.05 eV.", "An element's sites are numbered as they come in the structure.", "The remaining notes are on the crystal's structure and ground state.", "In our tests on oxides, the gap in r²SCAN with a U missed measured ones by 0.5 eV on average, and was about as often too wide as too narrow.", "r²SCAN+U can choose the wrong magnetic order, or give one to a crystal that really has none.", "With a U, an order of the d orbitals can distort a crystal far more than it really does."], "caution": "Some of these results are doubtful; see the notes after them.", "values": {"anisotropy_constant_MJ_per_m3": 0.56, "anisotropy_energy_meV_per_magnetic_atom": 0.093, "easy_axis": "[0.32 1 0.44]", "hard_axis": "[−0.10 −0.45 1]", "direction_is_clear_of_the_known_error": null, "orbital_moments_μB": {"spins along [0.32 1 0.44]": {"Co": 0.004, "Mn": -0.013, "O2": 0.003}, "spins along [1 −0.15 −0.02]": {"Co": 0.021, "Mn": -0.014, "O2": 0.002}}}, "structure": {"cell": {"a": 2.861, "b": 4.279, "c": 4.375, "alpha": 89.84, "beta": 89.17, "gamma": 89.18}, "sites": [["Co", "1a", 0, 0, 0], ["Mn", "1h", 0.5, 0.5, 0.5], ["O", "2i", 0.0005, 0.2922, 0.6867], ["O", "2i", 0.4928, 0.797, 0.8189]], "relaxed_in": "r²SCAN+U (U = 2.3 eV on Co and 1.7 eV on Mn)", "starting_structure": "a calculated one from the Materials Project"}, "ground_state": {"method": "r²SCAN+U", "program": "dft", "energy_above_hull_meV_per_atom": 96, "magnetic_order": "antiferromagnetic"}, "notes_on_the_results": {"notes": ["These values may be far off, even in sign, since it is an insulator whose Co has 3 of one spin's d orbitals, and 2 of the other's, over 80% full.", "Spin–orbit coupling is added to the collinear state by second variation. In r²SCAN the spin moments within atomic spheres are Co ±0.55, Mn ±2.36, O2 ±0.15 μB. This calculation leaves out the U, so its moments and gap differ from the ground state's. The magnetic atoms are taken to be those of Co and Mn. Without spin–orbit coupling, and on a rough k-mesh, the gap is about 0.2 eV.", "The easiest direction comes out as [0.32 1 0.44]. Spins along [1 −0.15 −0.02] cost 0.093 meV per magnetic atom more, and along [−0.10 −0.45 1], the hardest, 0.169. The barrier between the first two is K = 0.56 MJ/m³. In our tests on insulators semilocal functionals have missed by as much as this K, so which direction is easiest is in some doubt.", "In meV per magnetic atom, the energy along [1 −0.15 −0.02] less that along [0.32 1 0.44] is made of +0.082 from spin–orbit coupling in second variation and +0.012 from the dipolar fields of every atom's moment, an anion's too (without a sample's shape). Half the change in each element's spin–orbit energy is Co +0.055, Mn +0.019, O +0.004. That splits what two elements cause together equally between them, and would add up to the first part if second order were exact.", "The DFT code's own check of how the spins respond is poor here, so second variation may be far off a self-consistent result.", "The anisotropy is for 0 K, and includes the dipolar energy. We haven't tested the orbital moments against measurements. The anisotropy belongs to the distorted crystal, and can be quite different in space group Imma, with which the relaxation began.", "The remaining notes are on the crystal's structure and ground state.", "The crystal's relaxation began in space group Imma with 12 atoms in the primitive cell, and didn't keep that symmetry.", "The pattern of the opposed spins is in doubt, since the order that was lowest in rougher runs seems to lack a change of structure by which the ground state gained."]}, "run_times": {"this_property": ["r²SCAN single point with force-theorem magnetic anisotropy, 2 runs (24 atoms, 80 k-points, spin-polarised): 80 s and 5.8 min (640-point k-mesh for the non-self-consistent bands) on 16 vCPUs (Intel Xeon).", "pymatgen, Ewald sums of magnetic dipoles: 1 s on 4 vCPUs (AMD EPYC).", "Together these used 1.9 vCPU-hours."]}}